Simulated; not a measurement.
{"material": "amorphous SiO₂/largely crystalline HfO₂ with an oxide layer of 50% Nb and 50% Y", "family": "dipole layers between amorphous silica and largely crystalline hafnia", "design": {"dopant": "Nb", "codopant": "Y", "share": 50}, "added_cations_1e14_per_cm2": {"Nb": 3.63, "Y": 3.63}, "method": "Learned potentials made this structure. NEP89 quenched the two films, and PET-MAD relaxed them, and then, with every mass set to 25 u, melted the middle of the stack at 5000 K, held it at 3200 K for 4.5 ps, cooled it to 1400 K in 9 ps and then to 100 K, and relaxed it. r²SCAN at 500 eV (PAW, Γ point, dipole correction) then relaxed it for up to 12 steps, towards 0.12 eV/Å. Atoms tagged 0 stayed where the potentials put them, and those tagged 2 moved as one body. The undoped stacks' and crystalline oxides' values were calculated beforehand in the DFT code, with the same PAW files. A threshold shift is the vacuum step of a blank, which is the same stack with a layer of HfO₂, less this stack's.", "check_against_measurements": "This method missed its check: for six elements, differences between mean shifts were 0.32 V off, where 0.25 was allowed and predicting no change gives 0.44. That supports a large change's direction, and not its size. The other quantities are unchecked. No measured shift was compared for Nb. Measured with Y alone, in other stacks: −0.14 V for 0.1 nm of its oxide, and −0.22 V for 0.7 nm (Zheng et al., IEEE Transactions on Electron Devices, 2022).", "limits": "There is no silicon channel, gate metal or fixed charge, and the layer was put at the interface by hand. The potentials have no explicit long-range electrostatics. PET-MAD's energies favour large dipoles more than r²SCAN's do, so it probably exaggerates differences between layers. The slab's free faces can set its gap. The melt's height is fixed by an assumed volume for each oxide, which the added thickness mostly repeats.", "note": "This is one small glass. Its step scatters from glass to glass by 0.6 to 1.2 V, depending on the layer, so only the mean of many is a prediction. A state's shares are as the DFT code divides it among the atoms, and another division would give other shares.", "zero_of_the_shifts": "The blank only adds HfO₂ to HfO₂, which should shift nothing, yet its vacuum step lies 0.26 ± 0.05 V from that of the stack with no layer, for an unknown cause. So the zero of these shifts is unsure by about that much, and those from the blank were mostly more negative than the measured ones. This layer's mean shift is negative from the blank and positive from the stack with no layer, so the calculation doesn't show which way it moves a threshold.", "threshold_shift_of_all_cells_V": {"mean": -0.158, "standard_error": 0.061, "cells": 126, "mean_from_the_stack_with_no_layer": 0.104}, "r2SCAN": {"vacuum_step_hafnia_less_silica_eV": -1.893, "slab_gap_eV": 2.984, "highest_filled_state_shares": {"Si": 0.03, "O": 0.95, "Hf": 0.0, "Nb": 0.01, "Y": 0.01}, "lowest_empty_state_shares": {"Si": 0.02, "O": 0.33, "Hf": 0.0, "Nb": 0.65, "Y": 0.0}, "threshold_shift_V": -0.249, "largest_force_left_eV_per_angstrom": 0.113, "dopants": {"Nb": {"effective_coordination_number": 4.56, "oxygen_bond_angstrom": 1.894, "share_of_its_oxygens_on_Si": 0.56, "share_of_its_oxygens_on_Hf": 0.11}, "Y": {"effective_coordination_number": 5.18, "oxygen_bond_angstrom": 2.263, "share_of_its_oxygens_on_Si": 0.5, "share_of_its_oxygens_on_Hf": 0.33}}, "Si_O_Si_bridges": 40, "oxygens_on_one_Si": 16, "O_O_bonds": 0}, "structure_from_the_learned_potentials": {"cell_angstrom": [10.5, 10.5, 30.0], "elements": "Si Si O O O Si O Si Si O O Si O O Si O O O O O O Si O O Si Si Si Si O O O Si O O O O Si O Si O O O O O Si O O O Si O O Si O Si O O Si O O O Si O Si O O O O O Si O Si O Hf O Hf O O O O O O O O O Hf Hf Hf Hf O O O O O O O Hf Hf Hf O O O O O Hf Hf O O O O Hf O Hf O O O Hf O Hf Hf O Hf O O Hf O O O O Hf Hf Hf O Hf O O O O O Hf O Hf O O O O Nb O Y O O O O O Y O Nb Y O O O O O O O Nb Y O Nb", "tags": "110100111011100001001011010000100110001000000011011111000101111100111011111111111121212121222112112221222221222212122122121212212121112121111222111111111111111111111111", "positions_angstrom": [[8.379, 7.184, 14.127], [5.69, 7.503, 9.789], [6.332, 1.3, 5.477], [5.461, 6.048, 12.755], [5.314, 8.679, 8.684], [4.929, 1.329, 6.33], [8.762, 1.926, 13.172], [8.656, 4.76, 10.574], [0.636, 3.768, 15.833], [9.841, 3.925, 7.204], [7.354, 4.696, 11.52], [10.375, 1.752, 13.383], [2.248, 5.272, 10.431], [1.359, 10.039, 5.723], [8.41, 9.022, 7.671], [3.289, 8.158, 5.904], [5.456, 6.79, 6.7], [9.135, 6.329, 10.147], [3.045, 9.826, 7.916], [9.927, 9.384, 7.242], [4.452, 6.59, 10.246], [8.284, 3.799, 7.665], [1.929, 0.978, 10.207], [1.19, 4.929, 14.847], [10.483, 0.13, 6.368], [8.853, 9.959, 10.568], [7.74, 1.018, 6.251], [6.879, 6.454, 7.394], [4.402, 2.863, 6.41], [0.426, 1.409, 7.238], [2.458, 0.072, 20.739], [3.821, 6.833, 6.683], [3.861, 0.31, 5.64], [5.144, 3.467, 11.8], [0.359, 2.504, 14.723], [8.003, 7.577, 7.066], [0.567, 2.962, 7.63], [3.082, 6.84, 8.161], [0.553, 1.787, 10.395], [7.867, 2.301, 7.238], [8.279, 9.181, 9.263], [9.19, 0.723, 5.497], [6.716, 6.516, 9.014], [3.444, 5.372, 6.056], [4.472, 10.071, 8.69], [1.948, 3.514, 7.056], [2.029, 9.428, 11.877], [4.168, 10.308, 10.272], [2.856, 9.693, 6.286], [1.83, 8.323, 14.501], [9.928, 4.346, 11.44], [3.346, 5.752, 9.389], [6.289, 8.055, 11.209], [9.627, 7.082, 11.475], [8.104, 3.951, 9.257], [0.556, 2.949, 9.248], [3.469, 4.04, 7.006], [9.816, 0.726, 10.237], [7.447, 10.14, 7.033], [0.662, 2.27, 12.009], [6.116, 4.577, 12.5], [3.375, 1.074, 12.453], [5.861, 7.609, 12.719], [0.61, 6.997, 12.185], [3.98, 4.497, 8.511], [5.157, 0.792, 7.864], [4.563, 8.467, 13.232], [7.76, 10.497, 11.628], [2.885, 0.143, 11.206], [7.414, 4.981, 6.97], [7.592, 0.776, 13.048], [9.682, 8.757, 11.354], [7.658, 6.521, 20.297], [4.006, 6.76, 15.68], [7.642, 1.472, 20.431], [4.001, 4.985, 18.818], [0.733, 7.814, 18.874], [7.678, 5.153, 18.617], [5.865, 7.89, 20.824], [9.205, 0.139, 20.253], [5.837, 2.632, 20.813], [9.381, 2.655, 20.835], [2.393, 9.56, 24.515], [5.914, 5.396, 20.452], [2.391, 2.876, 22.989], [2.271, 3.862, 19.034], [5.89, 8.125, 22.995], [9.599, 9.06, 19.054], [4.141, 6.721, 22.509], [5.638, 4.052, 16.912], [9.392, 9.556, 24.52], [7.64, 9.243, 22.702], [2.39, 1.5, 24.462], [9.438, 7.874, 20.81], [0.564, 2.556, 18.93], [4.143, 0.21, 24.087], [2.412, 9.119, 19.328], [9.42, 3.926, 18.973], [2.391, 6.75, 24.464], [0.641, 9.243, 22.699], [0.644, 6.722, 22.508], [7.658, 8.107, 18.918], [0.641, 3.993, 22.696], [5.891, 2.877, 22.989], [7.642, 0.209, 24.088], [2.389, 4.308, 24.516], [7.639, 6.723, 22.509], [2.334, 5.29, 20.638], [4.14, 1.472, 22.505], [7.642, 5.46, 24.088], [0.644, 1.471, 22.504], [9.391, 2.876, 22.989], [9.345, 5.343, 20.52], [5.892, 4.304, 24.518], [6.094, 0.136, 20.152], [4.141, 5.46, 24.09], [7.642, 1.472, 22.505], [5.755, 8.971, 19.07], [0.642, 5.459, 24.087], [9.392, 6.747, 24.462], [0.634, 1.22, 20.363], [4.142, 3.994, 22.701], [2.394, 7.833, 20.883], [9.391, 8.126, 22.993], [2.453, 2.588, 20.724], [4.144, 9.246, 22.698], [9.391, 1.496, 24.458], [0.802, 10.291, 18.89], [2.392, 8.126, 22.992], [4.16, 1.251, 20.351], [0.642, 0.21, 24.085], [4.08, 7.793, 18.897], [4.084, 6.37, 20.38], [3.862, 9.841, 15.915], [5.891, 9.554, 24.523], [4.038, 10.321, 18.746], [9.392, 4.306, 24.516], [9.121, 9.96, 17.25], [5.872, 3.989, 18.911], [7.631, 2.633, 18.819], [0.627, 6.42, 20.383], [5.892, 1.494, 24.456], [7.642, 3.994, 22.699], [5.888, 6.745, 24.464], [9.732, 3.828, 16.726], [0.66, 8.837, 13.163], [1.983, 3.57, 16.846], [7.523, 4.14, 15.849], [6.238, 9.753, 17.12], [7.938, 10.319, 14.344], [7.121, 1.673, 16.304], [6.258, 3.957, 14.01], [0.198, 0.154, 13.475], [1.367, 4.769, 12.325], [3.214, 3.878, 13.445], [7.713, 10.464, 16.199], [3.596, 4.505, 15.544], [4.241, 2.29, 15.159], [6.939, 7.96, 13.887], [4.227, 2.424, 18.686], [9.649, 8.23, 14.225], [0.646, 5.082, 18.799], [8.606, 6.609, 12.624], [8.215, 6.088, 15.252], [3.674, 8.354, 14.901], [4.786, 1.157, 16.883], [6.089, 1.255, 13.227], [4.462, 2.396, 13.241]]}, "structure_after_r2SCAN": {"cell_angstrom": [10.5, 10.5, 30.0], "elements": "Si Si O O O Si O Si Si O O Si O O Si O O O O O O Si O O Si Si Si Si O O O Si O O O O Si O Si O O O O O Si O O O Si O O Si O Si O O Si O O O Si O Si O O O O O Si O Si O Hf O Hf O O O O O O O O O Hf Hf Hf Hf O O O O O O O Hf Hf Hf O O O O O Hf Hf O O O O Hf O Hf O O O Hf O Hf Hf O Hf O O Hf O O O O Hf Hf Hf O Hf O O O O O Hf O Hf O O O O Nb O Y O O O O O Y O Nb Y O O O O O O O Nb Y O Nb", "tags": "110100111011100001001011010000100110001000000011011111000101111100111011111111111121212121222112112221222221222212122122121212212121112121111222111111111111111111111111", "positions_angstrom": [[8.389, 7.123, 14.027], [5.701, 7.521, 9.788], [6.332, 1.3, 5.477], [5.336, 6.23, 12.712], [5.314, 8.679, 8.684], [4.929, 1.329, 6.33], [8.774, 2.08, 13.197], [8.587, 4.822, 10.542], [0.745, 3.916, 15.458], [9.841, 3.925, 7.204], [7.217, 4.855, 11.406], [10.407, 1.77, 13.277], [2.205, 5.331, 10.37], [1.359, 10.039, 5.723], [8.41, 9.022, 7.671], [3.289, 8.158, 5.904], [5.456, 6.79, 6.7], [9.133, 6.358, 10.046], [3.045, 9.826, 7.916], [9.927, 9.384, 7.242], [4.472, 6.591, 10.236], [8.284, 3.799, 7.665], [2.045, 1.019, 10.105], [0.757, 5.087, 14.386], [10.483, 0.13, 6.368], [8.886, 10.053, 10.454], [7.74, 1.018, 6.251], [6.879, 6.454, 7.394], [4.402, 2.863, 6.41], [0.426, 1.409, 7.238], [2.645, 0.141, 20.191], [3.821, 6.833, 6.683], [3.861, 0.31, 5.64], [4.912, 3.717, 11.575], [0.57, 2.511, 14.525], [8.003, 7.577, 7.066], [0.567, 2.962, 7.63], [3.082, 6.84, 8.161], [0.634, 1.742, 10.295], [7.867, 2.301, 7.238], [8.279, 9.181, 9.263], [9.19, 0.723, 5.497], [6.716, 6.516, 9.014], [3.444, 5.372, 6.056], [4.472, 10.071, 8.69], [1.948, 3.514, 7.056], [1.987, 9.47, 11.815], [4.206, 10.273, 10.283], [2.856, 9.693, 6.286], [1.822, 8.253, 14.339], [9.791, 4.373, 11.469], [3.353, 5.762, 9.376], [6.308, 8.133, 11.194], [9.556, 7.174, 11.349], [8.104, 3.951, 9.257], [0.556, 2.949, 9.248], [3.469, 4.04, 7.006], [9.99, 0.63, 10.029], [7.447, 10.14, 7.033], [0.626, 2.241, 11.875], [5.919, 4.763, 12.3], [3.331, 1.12, 12.389], [5.87, 7.75, 12.721], [0.532, 7.081, 12.054], [3.98, 4.497, 8.511], [5.157, 0.792, 7.864], [4.652, 8.723, 13.234], [7.79, 10.887, 11.264], [2.902, 0.151, 11.161], [7.414, 4.981, 6.97], [7.57, 1.006, 12.74], [9.586, 8.859, 11.358], [7.897, 6.578, 19.803], [4.097, 6.835, 15.531], [7.894, 1.496, 19.9], [4.265, 5.037, 18.226], [0.96, 7.87, 18.317], [7.896, 5.195, 18.244], [6.084, 7.94, 20.314], [9.443, 0.194, 19.688], [6.071, 2.69, 20.282], [9.628, 2.704, 20.308], [2.625, 9.626, 23.977], [6.111, 5.458, 19.989], [2.623, 2.942, 22.452], [2.489, 3.953, 18.529], [6.122, 8.191, 22.457], [9.832, 9.108, 18.487], [4.373, 6.788, 21.971], [6.026, 3.975, 16.495], [9.624, 9.623, 23.982], [7.872, 9.31, 22.165], [2.622, 1.566, 23.924], [9.681, 7.953, 20.272], [0.842, 2.62, 18.412], [4.375, 0.277, 23.549], [2.635, 9.19, 18.757], [9.636, 3.986, 18.523], [2.623, 6.817, 23.927], [0.873, 9.31, 22.162], [0.876, 6.789, 21.97], [7.889, 8.134, 18.408], [0.873, 4.06, 22.159], [6.123, 2.943, 22.452], [7.874, 0.276, 23.55], [2.621, 4.375, 23.978], [7.872, 6.79, 21.971], [2.587, 5.367, 20.094], [4.372, 1.539, 21.968], [7.874, 5.526, 23.55], [0.876, 1.538, 21.966], [9.623, 2.942, 22.451], [9.591, 5.423, 20.074], [6.124, 4.371, 23.981], [6.391, 0.186, 19.593], [4.373, 5.526, 23.553], [7.874, 1.538, 21.967], [5.995, 8.992, 18.578], [0.874, 5.526, 23.55], [9.624, 6.813, 23.925], [0.861, 1.268, 19.817], [4.374, 4.06, 22.164], [2.616, 7.917, 20.334], [9.623, 8.192, 22.456], [2.697, 2.663, 20.223], [4.376, 9.313, 22.16], [9.623, 1.562, 23.92], [1.016, 10.354, 18.328], [2.624, 8.193, 22.455], [4.364, 1.321, 19.855], [0.874, 0.277, 23.548], [4.312, 7.841, 18.363], [4.315, 6.439, 19.837], [3.607, 9.839, 15.925], [6.123, 9.62, 23.986], [4.321, 10.36, 18.367], [9.624, 4.373, 23.979], [9.253, 9.89, 16.683], [6.149, 4.019, 18.5], [7.872, 2.667, 18.307], [0.852, 6.511, 19.856], [6.124, 1.56, 23.919], [7.874, 4.06, 22.162], [6.12, 6.812, 23.927], [9.874, 3.832, 16.399], [0.611, 8.844, 13.073], [2.162, 3.89, 16.351], [7.786, 3.862, 15.292], [6.289, 9.559, 16.543], [7.838, 10.278, 13.755], [7.252, 1.441, 15.84], [6.041, 4.079, 13.793], [0.119, 0.164, 13.407], [1.282, 4.811, 12.24], [3.173, 3.993, 13.434], [7.793, 10.219, 15.632], [4.15, 4.586, 15.429], [4.332, 2.295, 14.928], [6.936, 7.918, 13.953], [4.414, 2.467, 18.179], [9.598, 8.224, 14.202], [0.846, 5.149, 18.332], [8.514, 6.718, 12.47], [8.26, 5.903, 15.008], [3.643, 8.412, 14.811], [4.966, 1.079, 16.501], [6.106, 1.559, 12.883], [4.377, 2.55, 13.035]]}, "run_times": ["melt and quench of 2 cells with the learned potential PET-MAD, 64 runs (168 atoms): 2,430 to 6,181 s each on 4 vCPUs (AMD EPYC, Intel Xeon).", "r²SCAN relaxation, 128 runs (168 atoms): 105 to 1,023 s each on 16 vCPUs (AMD EPYC, Intel Xeon).", "HSE06 single point, 4 runs (168 atoms): 433 to 1,474 s each on 16 vCPUs (AMD EPYC, Intel Xeon)."]}